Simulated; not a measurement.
{"material": "amorphous Si₈₆P₁₄ oxide", "family": "silicate glasses and oxynitrides", "design": {"base": "Si", "second": "P", "second_percent": 14, "third": null, "third_percent": 0, "fourth": null, "fourth_percent": 0, "nitrogen": 0}, "nominal_atomic_percent": {"O": 67.43, "P": 4.56, "Si": 28.01}, "method": "One cell of this glass, which learned potentials quenched from the melt and DFT then relaxed. One cell's values scatter about the glass's. Springs kept the hot anions from pairing. So fast a quench leaves more disorder than a real glass has, and the composition may really crystallise or unmix. VASP then calculated the cells in r²SCAN+rVV10 at one k-point, without spin. A cell counts as relaxed if no force is over 0.15 eV/Å. A learned potential proposes how the ions follow a strain or a field, and directions in which it slides are pinned. That can leave one cell's modulus a fifth too high. The moduli are Voigt's averages, an upper bound. Neighbours are counted within 1.32 times the cation's usual distance to its three nearest anions, and their means are over the cations. The mean bond length averages each kind of bond's median. The formation energy is from the elements' crystals and molecules, whose runs had their own cutoff and k-meshes, with no correction. The electrons' responses are plain r²SCAN's. The spectrum is of independent electrons on a finer mesh, with the empty bands raised by HSE06's shift. Tauc's line is fitted where α is 30,000 to 200,000 per cm, and no gap is given where it ends well below the cells' lowest transitions. The index is at 633 nm, from ε∞ in a finite field, with that spectrum's dispersion.", "check_against_measurements": {"summary": "Against measurements on dense films and bulk glasses of oxides and oxynitrides, this method's mean error, and its root-mean-square error in a change, were: density 1% low and 5% (45 cases); Young's modulus 18% low and 21% (29 cases); index 1% high and 3% (34 cases); dielectric constant κ 3% low and 37% (76 cases); Tauc gap 13% low and 23% (31 cases, and 1 with no value). Over amorphous materials of all sorts, they were 1% high and 2% for 50 bond lengths, and 1% high and 13% for 53 coordination numbers. No formation energy or thermal conductivity was compared.", "properties": {"density": {"bar": "met", "least_change_taken_as_resolved": "12%"}, "Young's modulus": {"bar": "missed, with an error in a change of 21% (23% among films), against a bar of 11% and 64% for predicting no change", "least_change_taken_as_resolved": "26%"}, "refractive index": {"bar": "missed, with an error in a change of 4.1% among films, against a bar of 3.5% and 19% for predicting no change", "least_change_taken_as_resolved": "7%"}, "dielectric constant κ": {"bar": "missed, with an error in a change of 37% (45% among films), against a bar of 15% and 90% for predicting no change", "least_change_taken_as_resolved": "45%"}, "Tauc gap": {"bar": "missed, with an error in a change of 23%, against a bar of 9% and 39% for predicting no change", "least_change_taken_as_resolved": "26%"}, "mean bond length": {"bar": "missed, with an error in a change of 2.7% among films, against a bar of 2% and 22% for predicting no change", "least_change_taken_as_resolved": "4%"}, "mean coordination number": {"bar": "missed, with an error in a change of 13% (15% among films), against a bar of 10% and 69% for predicting no change", "least_change_taken_as_resolved": "17%"}}}, "atoms_in_the_cell": {"O": 69, "P": 6, "Si": 27}, "density_g_per_cm3": 2.214, "youngs_modulus_gpa": 57.01, "mean_coordination": 4.061, "mean_bond_length_angstrom": 1.607, "formation_energy_ev_per_atom": -2.799, "static_dielectric_constant": 3.886, "refractive_index": 1.461, "tauc_gap_ev": 7.807, "bulk_modulus_gpa": 31.854, "shear_modulus_gpa": 23.72, "electronic_dielectric_constant": 2.113, "hse06_gap_between_levels_at_gamma_ev": 6.229, "failures": [], "structure_from_the_learned_potential": {"cubic_cell_side_angstrom": 11.544, "positions_angstrom": {"O": [[4.539, 0.253, 4.44], [7.846, 4.23, 2.487], [11.073, 10.546, 4.313], [0.324, 11.483, 6.7], [0.286, 3.677, 10.211], [0.172, 7.723, 9.838], [4.84, 2.23, 9.327], [4.819, 9.655, 11.057], [2.945, 2.199, 5.229], [9.193, 8.205, 9.765], [2.9, 4.678, 3.94], [3.267, 0.028, 10.37], [4.109, 7.048, 3.673], [1.913, 7.596, 7.912], [9.965, 3.287, 3.649], [10.028, 5.763, 9.009], [9.647, 0.8, 7.727], [0.893, 3.22, 3.982], [8.37, 3.767, 6.812], [5.402, 4.971, 1.591], [4.764, 0.321, 1.919], [7.933, 9.631, 8.16], [8.064, 0.753, 9.764], [6.066, 7.412, 1.859], [8.489, 6.202, 4.463], [7.457, 5.06, 8.898], [11.39, 1.209, 3.167], [5.744, 2.634, 2.715], [10.022, 3.915, 0.985], [10.321, 8.999, 7.57], [10.816, 2.004, 5.521], [0.934, 5.118, 0.607], [4.213, 5.567, 5.948], [1.984, 11.336, 4.746], [10.418, 5.669, 2.483], [5.822, 3.522, 6.387], [3.599, 8.29, 1.406], [10.381, 10.772, 1.869], [0.22, 2.329, 7.938], [5.89, 9.925, 6.54], [5.055, 9.482, 3.215], [7.491, 1.738, 5.341], [10.239, 6.462, 11.523], [6.841, 11.338, 3.526], [1.909, 5.762, 9.754], [7.063, 2.892, 10.368], [5.91, 4.821, 4.135], [4.924, 6.981, 11.174], [3.671, 0.01, 6.785], [4.637, 2.407, 0.375], [9.557, 3.463, 8.829], [6.649, 6.139, 6.263], [7.903, 8.181, 5.928], [10.513, 1.362, 9.993], [4.438, 10.001, 8.711], [3.122, 2.384, 2.605], [1.006, 9.089, 5.872], [2.757, 3.532, 10.721], [5.844, 0.091, 9.987], [9.2, 0.531, 3.767], [9.829, 10.575, 9.513], [3.546, 8.927, 6.415], [7.172, 5.593, 11.418], [2.696, 8.194, 10.398], [8.981, 6.164, 6.978], [8.192, 10.755, 5.749], [2.122, 6.877, 5.358], [5.128, 4.557, 10.311], [6.855, 1.682, 7.87]], "P": [[9.431, 0.521, 9.28], [11.139, 2.444, 4.087], [8.086, 6.607, 5.807], [9.385, 9.27, 8.652], [10.452, 11.396, 3.167], [4.498, 10.851, 10.065]], "Si": [[4.723, 8.045, 2.561], [0.733, 10.573, 5.426], [7.459, 9.584, 6.578], [9.426, 4.352, 2.468], [1.534, 4.545, 10.726], [10.292, 6.969, 9.989], [5.917, 6.246, 0.694], [6.422, 1.616, 9.456], [11.052, 1.268, 6.986], [10.92, 2.822, 9.271], [4.539, 1.933, 1.873], [4.388, 10.118, 7.111], [2.57, 3.115, 3.93], [5.286, 11.064, 3.224], [1.686, 7.338, 9.478], [8.881, 4.845, 8.097], [6.764, 4.498, 10.231], [3.275, 0.599, 5.332], [5.685, 4.965, 5.715], [2.15, 8.096, 6.421], [10.888, 5.339, 0.922], [6.246, 4.173, 2.722], [7.191, 2.682, 6.659], [4.312, 3.159, 10.523], [3.336, 6.06, 4.686], [7.833, 0.336, 4.654], [3.975, 8.281, 11.366]]}}, "structure_relaxed_by_dft": {"cubic_cell_side_angstrom": 11.539, "positions_angstrom": {"O": [[4.547, 0.261, 4.441], [7.835, 4.23, 2.491], [11.079, 10.546, 4.286], [0.313, 11.491, 6.679], [0.277, 3.692, 10.211], [0.177, 7.717, 9.838], [4.84, 2.221, 9.318], [4.826, 9.648, 11.053], [2.947, 2.208, 5.226], [9.196, 8.212, 9.753], [2.898, 4.683, 3.933], [3.282, 0.025, 10.376], [4.115, 7.046, 3.686], [1.922, 7.589, 7.912], [9.957, 3.273, 3.631], [10.023, 5.771, 8.993], [9.633, 0.809, 7.724], [0.888, 3.222, 3.979], [8.375, 3.754, 6.814], [5.391, 4.964, 1.596], [4.752, 0.312, 1.915], [7.937, 9.632, 8.152], [8.069, 0.764, 9.767], [6.063, 7.405, 1.866], [8.476, 6.195, 4.464], [7.441, 5.062, 8.889], [11.393, 1.212, 3.166], [5.731, 2.623, 2.72], [10.009, 3.91, 0.974], [10.321, 9.007, 7.565], [10.804, 2.015, 5.511], [0.933, 5.119, 0.623], [4.203, 5.559, 5.956], [1.99, 11.339, 4.744], [10.404, 5.663, 2.487], [5.824, 3.511, 6.396], [3.598, 8.284, 1.41], [10.384, 10.797, 1.836], [0.206, 2.346, 7.932], [5.892, 9.933, 6.535], [5.048, 9.478, 3.225], [7.504, 1.73, 5.331], [10.228, 6.455, 11.512], [6.845, 11.33, 3.512], [1.914, 5.76, 9.765], [7.059, 2.889, 10.365], [5.892, 4.807, 4.14], [4.923, 6.976, 11.173], [3.679, 0.018, 6.788], [4.64, 2.4, 0.372], [9.539, 3.468, 8.85], [6.642, 6.124, 6.26], [7.879, 8.163, 5.935], [10.515, 1.36, 9.989], [4.445, 10.001, 8.713], [3.11, 2.382, 2.599], [1.009, 9.097, 5.877], [2.751, 3.525, 10.726], [5.85, 0.084, 9.987], [9.211, 0.527, 3.758], [9.82, 10.578, 9.505], [3.55, 8.923, 6.418], [7.166, 5.583, 11.418], [2.701, 8.194, 10.396], [8.971, 6.155, 6.968], [8.202, 10.736, 5.729], [2.116, 6.879, 5.356], [5.119, 4.548, 10.302], [6.856, 1.66, 7.861]], "P": [[9.429, 0.531, 9.275], [11.134, 2.444, 4.078], [8.072, 6.598, 5.807], [9.386, 9.277, 8.645], [10.458, 11.396, 3.142], [4.507, 10.841, 10.064]], "Si": [[4.721, 8.04, 2.571], [0.73, 10.574, 5.41], [7.459, 9.58, 6.568], [9.416, 4.342, 2.463], [1.532, 4.543, 10.736], [10.29, 6.971, 9.981], [5.913, 6.238, 0.701], [6.428, 1.606, 9.452], [11.038, 1.279, 6.975], [10.911, 2.83, 9.273], [4.527, 1.924, 1.87], [4.39, 10.117, 7.111], [2.565, 3.119, 3.925], [5.287, 11.062, 3.222], [1.691, 7.334, 9.476], [8.872, 4.842, 8.095], [6.756, 4.496, 10.226], [3.28, 0.607, 5.334], [5.673, 4.951, 5.72], [2.147, 8.098, 6.42], [10.878, 5.339, 0.925], [6.236, 4.161, 2.728], [7.196, 2.665, 6.654], [4.303, 3.146, 10.516], [3.329, 6.059, 4.69], [7.844, 0.329, 4.637], [3.976, 8.279, 11.366]]}}, "run_times": ["melt and quench on the learned potential PET-MAD-S 1.6 (with VASP's single points, to correct its pressure), 5 runs (98 atoms): 4,792 to 5,296 s each on 4 vCPUs (AMD EPYC).", "r²SCAN+rVV10 relaxation in VASP, 6 runs (98 to 102 atoms): 264 to 710 s each on 16 vCPUs (AMD EPYC, Intel Xeon).", "r²SCAN response to a field in VASP, 4 runs (98 to 102 atoms): 665 to 1,193 s each on 16 vCPUs (AMD EPYC, Intel Xeon).", "r²SCAN response to a field in VASP (again, by damped steps, as the Born charges had missed their sum rule), 3 runs (98 to 102 atoms): 1,338 to 2,872 s each on 16 vCPUs (AMD EPYC, Intel Xeon).", "r²SCAN+rVV10 force constants in VASP, 4 runs (98 to 102 atoms): 394 to 978 s each on 16 vCPUs (AMD EPYC).", "r²SCAN+rVV10 elastic constants in VASP, 6 runs (98 to 102 atoms): 722 to 1,284 s each on 16 vCPUs (AMD EPYC, Intel Xeon).", "HSE06 levels in VASP, 4 runs (98 to 102 atoms): 132 to 171 s each on 16 vCPUs (AMD EPYC, Intel Xeon).", "r²SCAN optical spectrum in VASP, 4 runs (98 to 102 atoms): 427 to 1,085 s each on 16 vCPUs (AMD EPYC, Intel Xeon).", "melt and quench on the learned potential PET-MAD-S 1.6 (102 atoms): 7,778 s on 4 vCPUs (AMD EPYC)."]}